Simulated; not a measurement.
{"formula": "K2HgBr2F2", "space_group": "I4/mmm", "property": "relaxed structure and formation energy", "method": {"name": "r²SCAN+rVV10", "program": "dft"}, "notes": ["A learned potential took the relaxation's first steps, and DFT finished it. No distortion of lower symmetry was looked for, except any that an order of spins or orbitals brings, so the crystal may be unstable against one.", "The values with spin–orbit coupling rest on a further run, with no atom moved. All the others leave it out.", "The hull is built from a list of measured and predicted phases of these elements, in the same method. Most of those were relaxed by a learned potential and then loosely by DFT, which in a few left the potential's cell as it was.", "The formation energy is relative to bcc K, solid Hg, solid Br₂ and F₂ molecules.", "Our list of phases has no other structure of this formula, so none was compared.", "The gap of a halide in r²SCAN+rVV10 is typically 25 to 35% too narrow, by our tests."], "values": {"formation_energy_eV_per_atom": -1.924, "energy_above_hull_meV_per_atom": 4, "cohesive_energy_eV_per_atom": 2.97, "band_gap_eV": 2.43, "gap_is_direct": false, "least_direct_gap_eV": 3.11, "density_g_per_cm3": 4.65, "volume_Å3_per_atom": 24.32, "magnetic_order": "none", "formation_energy_with_spin_orbit_eV_per_atom": -1.917, "band_gap_with_spin_orbit_eV": 2.38, "least_direct_gap_with_spin_orbit_eV": 2.96, "dimensions_of_bonding": 3, "is_polar": false, "nearest_neighbours_Å": {"Hg–F": 2.34, "Hg–Br": 2.64, "K–F": 2.93}, "neighbours": {"K": "4 F at 2.93 Å and 5 Br (1 at 3.37 and 4 at 3.42 Å)", "Hg": "4 F at 2.34 Å and 2 Br at 2.64 Å", "Br": "1 Hg at 2.64 Å and 5 K (1 at 3.37 and 4 at 3.42 Å)", "F": "2 Hg at 2.34 Å (180° apart) and 4 K at 2.93 Å"}, "shortest_distances_of_other_pairs_Å": {"K–K": 3.53, "K–Hg": 3.75}, "lowest_mixture_of_other_formulas": [{"formula": "KF", "space_group": "Fm-3m", "share_of_atoms": 0.571, "formation_energy_eV_per_atom": -2.967, "structure_is_from": "the Materials Project"}, {"formula": "HgBr2", "space_group": "Cmc2_1", "share_of_atoms": 0.429, "formation_energy_eV_per_atom": -0.542, "structure_is_from": "the Materials Project"}], "energy_above_that_mixture_meV_per_atom": 4}, "structure": {"cell": {"a": 4.679, "c": 15.554}, "sites": [["K", "4e", 0, 0, 0.3864], ["Hg", "2a", 0, 0, 0], ["Br", "4e", 0, 0, 0.1696], ["F", "4c", 0, 0.5, 0]], "relaxed_in": "r²SCAN+rVV10", "before_relaxation": {"source": "a calculated one from the Alexandria database", "space_group": "I4/mmm", "cell": {"a": 4.819, "c": 16.112}, "sites": [["K", "4e", 0, 0, 0.3863], ["Hg", "2a", 0, 0, 0], ["Br", "4e", 0, 0, 0.1655], ["F", "4c", 0, 0.5, 0]]}}, "notes_on_the_results": {"notes": ["Through its 2 Br and 4 F, Hg shares corners with 4 Hg (Hg–F–Hg 180°). That count leaves out K.", "No moments survive from a start with parallel spins.", "The band gap is indirect, from the zone-boundary point k = (0.5, 0.5, 0.5) to Γ. The least direct gap lies at Γ. Here k is in the reciprocal axes of the conventional cell."], "on_the_method": {"known_error": "On compounds with a large volume per atom in our tests, it missed measured formation enthalpies by 0.06 eV per atom and volumes by 1.7% on average. Its competing phases and elements may have used any of our builds. Put on one zero, their energies agreed within 0.13 meV per atom in nine of ten, but about one magnetic run in fifty ended in another state."}}, "run_times": {"relaxation_and_ground_state": ["The learned potential PET-MAD, first guess at the structure, which DFT may not use (7 atoms): 9 s on 4 vCPUs (Intel Xeon).", "r²SCAN+rVV10 single point, 3 runs (7 atoms): from 8 s (36 k-points) to 14 s (243 k-points) on 4 vCPUs (Intel Xeon), summing to 33 s.", "r²SCAN+rVV10 relaxation (7 atoms, 75 k-points, 6 steps): 11 s on 4 vCPUs (Intel Xeon).", "r²SCAN+rVV10 single point with band energies, 2 runs (7 atoms, 75 k-points): 10 s (bands at 20 k-points) and 13 s (bands at 55 k-points) on 4 vCPUs (Intel Xeon).", "r²SCAN+rVV10+SOC single point with band energies (7 atoms, 36 k-points, bands at 9 k-points): 15 s on 4 vCPUs (Intel Xeon).", "Together these used 6.1 vCPU-minutes."]}}